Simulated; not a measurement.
{"formula": "BiVO4", "space_group": "I4_1/amd", "property": "a calculation that gave no result", "of": {"calculation": "a search for hops in a learned potential", "settings": {"ion": "O", "by": "interstitial"}}, "method": {"name": "a search for hops in a learned potential, for the crystal as relaxed in r²SCAN", "program": "UPET 0.3.1, and the DFT code"}, "notes": ["The remaining notes are on the crystal's structure and ground state.", "With spin–orbit coupling a gap in r²SCAN is usually too narrow, so it needn't be nearer the real one than the gap without."], "structure": {"origin_choice": 2, "cell": {"a": 7.303, "c": 6.441}, "sites": [["Bi", "4a", 0, 0.75, 0.125], ["V", "4b", 0, 0.25, 0.375], ["O", "16h", 0, 0.0689, 0.2059]], "relaxed_in": "r²SCAN", "starting_structure": "a measured one from the Crystallography Open Database"}, "ground_state": {"method": "r²SCAN", "program": "dft", "energy_above_hull_meV_per_atom": 0, "magnetic_order": "none"}, "notes_on_the_results": {"notes": ["No barrier is given for interstitial O, since the learned potential PET-MAD lets the extra O bond to another, as a neutral atom would and an ion wouldn't, so it may have missed the ion's own hops. So DFT had no sound path to calculate. The search ran in the learned potential PET-MAD, in a supercell of 48 atoms that repeats every 9.7 Å, with the crystal's lattice held. The interstitial and its saddles were then relaxed again in a cell of 288 atoms (16.5 Å), whose energies are given. The potential has no notion of charge. The interstitial is at (0.30, 0.16, 0.02), with 1 V at 1.84 Å and 1 O at 1.48 Å. Energies are counted from the interstitial's lowest form. The lowest hops are one in which 2 atoms move together, by 0.83 and 0.83 Å, with its saddle at 0.08 eV; one in which 2 atoms move together, by 2.58 and 0.83 Å, at 1.22 eV; one in which 2 atoms move together, by 3.13 and 0.83 Å, at 1.86 eV. Of 21 candidate hops, 10 were followed to a saddle, and 7 of those proved to be several hops in a row. The search dropped 7 of the 21 beforehand, for lying over about 5 eV halfway or for sliding to another resting place. As the potential relaxes them, without DFT, the hops that it followed to a saddle cross the crystal in all three directions at 1.22 eV. That figure doesn't count as a value. Every barrier, place, length and energy here, but the perfect crystal's, comes from structures that the learned potential relaxed and DFT didn't. In the supercell the potential has 1.22 eV for the saddle that limits its own easiest path, and on the same structures, with no atom moved, a second potential, PET-OMat, has 1.03 eV.", "The remaining notes are on the crystal's structure and ground state.", "Without spin–orbit coupling, a wide gap in r²SCAN of an oxide of Bi is typically within about 10% of the measured edge of absorption."]}, "run_times": {"this_calculation": ["The learned potential PET-MAD, relaxations and nudged elastic bands for an interstitial's hops, then single points of the smaller cell in PET-OMat (49 atoms, at least 10 paths, minima and saddles relaxed again with 289 atoms): 4.1 h on 16 vCPUs (Intel Xeon)."]}}